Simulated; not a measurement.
{"formula": "Sc2In4O9", "space_group": "P-3c1", "property": "point defect", "of": {"defect": "Mg on In's site", "site": ["In", "4d", "1/3", "2/3", 0.3096]}, "method": {"name": "r²SCAN supercell at one k-point, searched from several starting structures in PBEsol, relaxed in VASP, given its energies by single points in our DFT code, corrected for its size, and set against HSE06's band edges", "program": "VASP 6.6.1 for the supercells' structures, with our DFT code for their energies, our DFT code for the band edges and the permittivity, and pydefect 0.10.1 for the correction", "known_error": "Twenty-four acceptors' levels were 0.26 eV from measured ones on average, and mostly too deep, and localised holes were up to 0.8 eV too deep; formation energies were 0.5 eV off for Schottky and Frenkel pairs, nearly all in halides, and a like calculation of neutral oxygen vacancies was 0.8 eV off. All those tests but the oxygen vacancies' had VASP's energies for the supercells, and not our DFT code's. The cells weren't relaxed again in our DFT code, which would usually change the energies only slightly. A capture's relaxation and emission peak are more sensitive to that."}, "notes": ["The remaining notes are on the crystal's structure and ground state.", "The gap in r²SCAN is typically 20 to 30% too narrow, by our tests."], "caution": "Some of these results are doubtful; see the notes after them.", "structure": {"cell": {"a": 5.441, "c": 14.524}, "sites": [["Sc", "4c", 0, 0, 0.1448], ["In", "4d", "1/3", "2/3", 0.0233], ["In", "4d", "1/3", "2/3", 0.3096], ["O", "6f", 0.2903, 0, 0.25], ["O", "12g", 0.0359, 0.3604, 0.9161]], "relaxed_in": "r²SCAN", "starting_structure": "a calculated one from the Alexandria database"}, "values": {"host_band_gap_eV": 4.01, "stable_charges": null, "transition_levels": [{"charges": "+2/+1", "above_valence_band_eV": null, "below_conduction_band_eV": null}, {"charges": "+1/0", "above_valence_band_eV": null, "below_conduction_band_eV": null}, {"charges": "0/-1", "above_valence_band_eV": 0.89, "below_conduction_band_eV": 3.12, "kind": "hole localised at the defect"}], "formation_energy_with_fermi_level_at_valence_band_top_eV": {"+2": null, "+1": null, "0": 1.9, "-1": 2.78}, "formation_energy_with_fermi_level_in_mid_gap_eV": 0.78, "growth_for_these_energies": {"favours_the_defect": "most", "chemical_potentials_from_elements_at_0_K_eV": {"Mg": -4.85, "In": -2.98}, "in_equilibrium_with": ["the phases into which the crystal would decompose, in its place", "O₂ gas at 1000 K and 1 bar", "solid In₂O₃ from the Materials Project", "solid MgO from the Materials Project"]}, "unpaired_electrons": {"+2": null, "+1": 0, "0": 1, "-1": 0}, "capture_of_a_carrier": {"charge_before": 0, "captures": "electron", "zero_phonon_line_eV": 3.12, "relaxation_energy_eV": 1.11, "mean_phonon_energy_meV": 52, "huang_rhys_factor": 21.3, "classical_barrier_to_nonradiative_capture_eV": 0.91, "emission_peak_if_radiative_eV": 2.01, "emission_width_at_300_K_eV": 0.65}}, "ground_state": {"method": "r²SCAN", "program": "our DFT code", "energy_above_hull_meV_per_atom": 41, "magnetic_order": "none"}, "notes_on_the_results": {"notes": ["Charges from +3 to −1 were calculated, in a supercell of 120 atoms whose images lie 10.9 Å apart. There, at one mean-value k-point, away from Γ, VASP relaxed 20 defect structures with PBEsol, and then, with r²SCAN, the best at each charge that the defect held. A relaxation stops, often at its first step in the second functional, once it is predicted to gain under 4 meV more in the first or 8 meV in the second, and that gain is counted. One that runs out of steps may have up to 50 meV left. The size correction (after Kumagai and Oba) uses a static permittivity of 13.3 to 15.8 by axis. Of two sites it is on the one that is lowest at a charge of −1, by 0.10 eV in PBEsol. Its other charges were started only there, and on another site its levels may differ.", "Aligned by the mean electrostatic potential, HSE06's valence-band top lies 0.71 eV below r²SCAN's, and its conduction-band bottom 0.23 eV above r²SCAN's, whose gap is 3.07 eV with the supercell's settings. Unless it is said below, a deep level stays put while those edges move, so its depth changes by that edge's shift.", "The formation energies and levels are from single points in our DFT code with r²SCAN, at the same k-point, on the structures that VASP relaxed: the perfect cell's and the defect's at charges of +3, +2, +1, 0 and −1, and also as the trapped hole distorts it. The elements' energies are our DFT code's too, as the chemical potentials are. The structures, the spins, the orbitals that decide which states count and the relaxation that follows a capture are VASP's. So are r²SCAN's own gap and band edges above, and the energy by which the perfect crystal traps a carrier, which therefore compares only roughly with the energies here.", "At the level (0/−1) the hole is localised on a single O (one with 1 In, 1 Mg and 2 Sc neighbours). Its energy is taken from the orbital that it empties, in the distorted cell with that orbital filled, since r²SCAN would spread it out, and moves with the valence-band top from r²SCAN to HSE06.", "At a charge of −1, it has 6 O at 2.07 to 2.22 Å, where In had 6 O at 2.13 to 2.26 Å. At a charge of +2, with one unpaired electron and 69% of the atoms' spin on two O, it has 5 O at 1.91 to 2.40 Å, where In had 6 O at 2.13 to 2.26 Å (of which 1 O is now 2.42 Å away), and lies 0.5 Å off the site, and one O atom has moved 1.4 Å off its site, and two O have formed a bond of 1.44 Å. At a charge of 0 the defect has the localised hole. 76% of its orbital is on one O. The O's bond to Mg, of 2.07 Å, lengthens by 0.02 Å, its bond to In, of 2.11 Å, lengthens by 0.08 Å, and its 2 bonds to Sc, of 2.14 to 2.18 Å, lengthen by between 0.17 and 0.29 Å. The O moves 0.19 Å relative to those neighbours.", "At a charge of +1 it or the atoms near it can rearrange, but the best such structure that was found misses being stable by 0.51 eV where it comes nearest: it has 6 O at 1.94 to 2.34 Å, where In had 6 O at 2.13 to 2.26 Å, and lies 0.3 Å off the site, and one O atom has moved 1.0 Å off its site, and two O have formed a bond of 1.56 Å.", "These energies put the crystal 41 meV per atom above its competing phases of other formulas, so it is taken as level with them, which narrows the chemical potentials' range or fixes them.", "At a charge of 0 the defect can capture an electron from the conduction-band bottom, which frees 3.12 eV. The atoms then move, by 2.4 amu^½ Å in mass-weighted distance, and give 1.11 eV to phonons, so the emission peaks at 2.01 eV. Of that relaxation, 0.26 eV is the correction for the cell's size, mostly for the ions' polarisation beyond it. The motion and its forces are only those within the cell. By the forces that set off that motion, the phonons' mean energy is 52 meV, and so the Huang–Rhys factor is 21. That makes the band 0.57 eV wide at half its height in the cold, and 0.65 eV at 300 K. The two states' parabolas cross 0.91 eV up, which is the classical barrier to capture without light. Any error in HSE06's gap passes into these energies. Stiff modes rule the phonons' mean energy, so the Huang–Rhys factor is a lower bound. In our tests in GaN, this method's emission peaks were 0.15 to 0.9 eV too low.", "The closed shell at a charge of +1 came out unstable beside a stable open one, from whose structure it wasn't started. So a lower form or spin of it may have been missed, and its energy and levels aren't settled. By this method a hole also traps itself in the perfect crystal, by 0.29 eV, so no more than the rest of its depth binds it to the defect.", "These numbers aren't settled, and are only for information. With the Fermi level at the valence-band top, the formation energy came out at 2.12 eV at a charge of +1.", "O₂ is taken as no richer than at 1000 K and 1 bar, and all else is at 0 K. With the Fermi level less than 1.23 eV below the conduction-band bottom its energy is below zero, so it would form until it had pushed the Fermi level back.", "Only the nearest neighbours are listed, so longer bonds may be left out. HSE06 often makes so wide a gap too narrow, by a few tenths of an eV or, in the widest, by over 2 eV, so levels may lie further from one edge or both than is given, and one just inside the true gap may be missed. The edges' error also passes into the formation energies of charged states, and of those with a shallow or localised carrier.", "With two or more holes, this defect may have a lower structure than the search found, since two O atoms can then bond, and not every pair was tried. So the values that this is likeliest to change aren't given, and the others are for the structures that were found."]}, "run_times": {"this_property": ["Our DFT code, r²SCAN single point, 8 runs: from 14 s (30 atoms, 36 k-points) to 2.9 min (120 atoms, 1 k-point, spin-polarised) on 4 vCPUs (Intel Xeon), summing to 12 min.", "Our DFT code, HSE06 single point with band energies (30 atoms, 36 k-points, bands at 2 k-points): 3.5 min on 16 vCPUs (Intel Xeon).", "Our DFT code, r²SCAN single point with band energies, 2 runs (30 atoms, 54 k-points): 11 s (bands at 4 k-points) and 31 s (bands at 14 k-points) on 4 vCPUs (Intel Xeon).", "Our DFT code, r²SCAN DFPT Γ-point phonons, permittivity and Born charges with their ground state (30 atoms, 36 k-points, further k-points of its own for the field's response): 2.0 min on 16 vCPUs (Intel Xeon).", "pydefect, finite-size charge corrections, 31 runs: 2 to 5 s each on 4 vCPUs, summing to 82 s.", "Its runs, timed or not, include those on the perfect crystal, and any on an element, but not those behind its hull of competing phases."]}}